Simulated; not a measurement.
{"step": "C2H5* + O* → C2H4* + OH*", "face": "Ru(10-11)", "about": "Part of a network of reactions for the thermal atomic layer deposition of Ru on itself. The slab was cut from the crystal at rev-vdW-DF2's lattice (a = 2.711, c = 4.276 Å), and is 6.5 Å thick, with its lowest 50% of atoms held. In rev-vdW-DF2 its surface energy is 10% above that of the lowest face that was tried, (0001). In rev-vdW-DF2's tests of this slab with Cl, CO and an adatom, a finer k-mesh than the energies' moved an energy of adsorption by up to 0.02 eV (1.0%), a wider cell (where the site was the same) by 0.008 eV (0.4%), and more held layers by 0.09 eV (4.8%), where the percentages are of those energies' mean size.", "method": "Plane-wave PAW DFT in our DFT code. rev-vdW-DF2 made the structures and vibrations, from starts that learned potentials proposed, and r²SCAN+rVV10, optB88-vdW and RPBE are single points on those structures. optB88-vdW is close kin to rev-vdW-DF2, so their agreement shows little, and RPBE has no dispersion, so it binds large fragments too weakly. A star marks what is adsorbed. Each fragment is alone in its cell on a clean face, where a film that grows is crowded and rough. Energies are electronic, with no zero-point energy unless they say so. The slab is Ru56, with its lowest 28 atoms held, in a cell of 0.93 nm² by 22.5 Å, with a dipole correction. Its k-mesh is 2×2 shifted for structures and 3×3 for energies, which are extrapolated from a Gaussian smearing of 0.2 eV. Each energy had a search for lower electronic states. rev-vdW-DF2's also tested for a magnet, and the other methods have spin only where it found one. Wavenumbers are with the slab held still, so by the reduced mass the stretch of a bond to one of its atoms is too low, by up to about half where that atom is much the lighter. Reactants and products are each at their lowest found, and apart, from runs that aren't among those timed here. Atoms count as bonded within 1.22 times the sum of their covalent radii plus 0.1 Å, and hollows of different stacking aren't told apart.", "search": "The learned potential PET-MAD began 18 scans and 40 guesses with the bonds half made, and refined the lowest, which it also tried at 24 other places. Another learned potential climbed from 32 copies of the lowest tops. DFT tried 4 of the lowest paths, and a lower one may exist. Moves between sites and conformers are taken to be faster than the step. One calculator jumped between all these structures, which is the likely cause of any warning on its trajectory's energy.", "known_errors": ["Against 15 barriers of small molecules on Ru, Rh, Ir and NiAl, derived from measurements (three are those of functionals that match molecular beams, one of them RPBE), the mean absolute error was 0.41 eV (46% of the mean size) in rev-vdW-DF2, 0.50 (55%) in r²SCAN+rVV10, 0.35 (39%) in optB88-vdW and 0.16 (18%) in RPBE. On average rev-vdW-DF2 put the 7 from the gas 0.56 eV (77%) too low, the 5 splittings on the surface 0.29 eV (31%) too low and the 3 recombinations 0.28 eV (22%) too high. In rev-vdW-DF2, 29 differences between them of over 0.2 eV (0.87 on average) were 58% off, and 86% had the right sign. So rev-vdW-DF2 missed our pass mark (0.2 eV and 25%, with differences under 50% off and 85% right in sign). RPBE met it. Trends between faces are barely tested. No measured case had a halogen, a precursor or a large ligand, or was on Mo or a silicide.", "A random 162 steps were searched again on PET-MAD alone, about three times as hard and from another seed. In rev-vdW-DF2 its top was over 0.1 eV lower (about 14% of a typical barrier) in 24, and that much higher in 11. Only 10 of the lower ones were converged saddles that lead to the products, and those were at most 0.5 eV lower.", "As a test of the program alone, VASP made r²SCAN+rVV10 single points on the same structures for 1099 steps of smaller fragments without spin. Its barriers differed from our DFT code's by a mean 0.004 eV (0.6% of their mean size), and by at most 0.03."], "outcome": "The top is a saddle that was converged on DFT's forces, with a negative curvature along its mode. DFT relaxations from its two sides gave the structures before and after it. Those could stop at 0.05 eV/Å, so either may be a shelf and no true minimum.", "top_above_the_reactants_eV": {"rev-vdW-DF2": 1.17, "r²SCAN+rVV10": 1.19, "optB88-vdW": 1.25, "RPBE": 1.37, "range": "0.20 eV, 16% of their mean size (0.08 eV without RPBE)"}, "reaction_energy_eV": {"rev-vdW-DF2": 0.11, "r²SCAN+rVV10": 0.04, "optB88-vdW": 0.14, "RPBE": 0.29, "range": "0.25 eV, 172% of their mean size (0.10 eV without RPBE)", "signs": "agree"}, "rates": {"about": "By transition-state theory, at kT/h over the highest in free energy of the top and the two sides, with no tunnelling, diffusion or count of equivalent paths. Where two fragments meet, a constant is per site, and is to be multiplied by both coverages. The adsorbate's atoms vibrate harmonically on a rigid slab, with imaginary modes and those under 50 cm⁻¹ raised to that, which understates the entropy of what is loosely bound.", "°C": [200, 300, 400], "forward": {"rev-vdW-DF2_zero_point_change_to_the_top_eV": -0.16, "rev-vdW-DF2_prefactor_over_the_top_at_300_°C_per_s": "2.3e+12", "log10_rate_constant_per_s": {"rev-vdW-DF2": [1.6, 3.5, 4.9], "r²SCAN+rVV10": [1.4, 3.3, 4.7], "optB88-vdW": [0.8, 2.8, 4.3], "RPBE": [-0.5, 1.7, 3.4], "range": [2.1, 1.8, 1.5], "range_without_RPBE": [0.8, 0.7, 0.6]}}, "backward": {"rev-vdW-DF2_zero_point_change_to_the_top_eV": -0.14, "rev-vdW-DF2_prefactor_over_the_top_at_300_°C_per_s": "4.2e+12", "log10_rate_constant_per_s": {"rev-vdW-DF2": [2.8, 4.5, 5.7], "r²SCAN+rVV10": [1.9, 3.8, 5.1], "optB88-vdW": [2.3, 4.1, 5.4], "RPBE": [2.6, 4.3, 5.6], "range": [0.9, 0.7, 0.6], "range_without_RPBE": [0.9, 0.7, 0.6]}}}, "in_rev-vdW-DF2": {"apart": {"C2H5*": "C to 3 Ru; H to 1 Ru (×2)", "O*": "O to 3 Ru", "C2H4*": "C to 2 Ru (×2)", "OH*": "O to 3 Ru"}, "along_the_path": {"before": {"eV_against_the_top_on_the_structures_mesh": -1.02, "parting_C4–H5_Å": 1.14, "forming_H5–O8_Å": 3.08, "bonded": "C to 3 Ru; O to 3 Ru"}, "top": {"eV_against_the_top_on_the_structures_mesh": 0.0, "parting_C4–H5_Å": 1.44, "forming_H5–O8_Å": 1.33, "bonded": "C to 3 Ru; H to 1 Ru; C to 1 Ru; O to 2 Ru"}, "after": {"eV_against_the_top_on_the_structures_mesh": -0.65, "parting_C4–H5_Å": 2.32, "forming_H5–O8_Å": 0.98, "bonded": "C to 3 Ru; C to 1 Ru; O to 2 Ru"}}, "at_the_top": {"bonds_to_the_slab_Å": {"C1–Ru(s)": [2.23, 2.27, 2.31], "H3–Ru(s)": [1.99], "C4–Ru(s)": [2.25], "O8–Ru(s)": [1.97, 1.99]}, "own_bonds_Å": {"C1–H2": 1.14, "C1–H3": 1.15, "C1–C4": 1.49, "C4–H6": 1.09, "C4–H7": 1.1}, "bader_charge_e": -0.95, "bader_charges_e": {"C1": -0.3, "H2": 0.03, "H3": 0.02, "C4": -0.21, "H5": 0.33, "H6": 0.05, "H7": 0.06, "O8": -0.91}, "work_function_eV": {"clean": 5.2, "with_it": 4.68}, "d_band_centre_of_the_bonded_atoms_when_clean_eV": -1.37, "largest_move_of_a_slab_atom_Å": 0.16, "wavenumbers_cm-1": "1504i 130 178 278 295 342 348 404 538 585 614 750 931 1038 1073 1116 1181 1249 1295 1392 2459 2592 2957 3054", "structure_Å": "C1 0.00 0.00 1.62; H2 0.50 -0.94 2.01; H3 0.68 0.87 1.94; C4 -1.39 0.18 2.12; H5 -2.51 0.76 1.42; H6 -1.84 -0.69 2.60; H7 -1.49 1.09 2.74; O8 -3.73 1.28 1.39; Ru(s) -1.39 -0.04 -0.12; Ru(s) 0.86 -1.43 0.02; Ru(s) 0.88 1.33 0.01; Ru(s) -4.05 2.72 0.08; Ru(s) -4.11 -0.13 0.04"}}, "run_times": ["a search for a fragment's poses with the learned potential PET-MAD (63 atoms): 235 s on 16 vCPUs (Intel Xeon).", "a search for a step's saddles with the learned potential PET-MAD (64 atoms): 1,433 s on 16 vCPUs (Intel Xeon).", "rev-vdW-DF2 search for a saddle and its ends in our DFT code, with the learned potential PET-MAD choosing the steps, 2 runs (64 atoms): 371 to 1,456 s each on 16 vCPUs (AMD EPYC, Intel Xeon).", "rev-vdW-DF2 relaxation of a slab in our DFT code (56 atoms): 27 s on 16 vCPUs (AMD EPYC).", "rev-vdW-DF2 single point on a slab in our DFT code, with a search for lower electronic states, 3 runs (56 to 64 atoms): 19 to 282 s each on 16 vCPUs (AMD EPYC, Intel Xeon).", "r²SCAN+rVV10 single point on a slab in our DFT code, with a search for lower electronic states, 2 runs (56 to 64 atoms): 134 to 517 s each on 16 vCPUs (AMD EPYC, Intel Xeon).", "optB88-vdW single point on a slab in our DFT code, with a search for lower electronic states, 2 runs (56 to 64 atoms): 45 to 52 s each on 16 vCPUs (AMD EPYC).", "RPBE single point on a slab in our DFT code, with a search for lower electronic states, 2 runs (56 to 64 atoms): 35 to 65 s each on 16 vCPUs (AMD EPYC, Intel Xeon).", "searches for saddles and their ends with a learned potential, and not DFT (64 atoms): 16 s on one shared H100.", "rev-vdW-DF2 force constants of an adsorbate by finite differences in our DFT code, 2 runs (64 atoms): 289 to 1,029 s each on 16 vCPUs (AMD EPYC, Intel Xeon)."]}